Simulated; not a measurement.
{"formula": "AgCuF3", "space_group": "P6_3/mmc", "property": "relaxed structure and formation energy", "method": {"name": "r²SCAN+U (U = 3 eV on Cu)", "program": "dft", "known_error": "On oxides, oxysalts and halides of mono- and divalent Cu in our tests, each left out of the fit of its elements' energies, it missed measured formation enthalpies by 0.02 eV per atom on average. Its competing phases and elements may have used any of our builds. Put on one zero, their energies agreed within 0.13 meV per atom in nine of ten, but about one magnetic run in fifty ended in another state."}, "notes": ["A learned potential took the relaxation's first steps, and DFT finished it. No distortion of lower symmetry was looked for, except any that an order of spins or orbitals brings, so the crystal may be unstable against one.", "The hull is built from a list of measured and predicted phases of these elements, in the same method. Most of those were relaxed by a learned potential and then loosely by DFT, which in a few left the potential's cell as it was.", "The energies of the metals with a U, and of O₂, F₂ and Cl₂, each have a shift that is fitted to measured formation enthalpies.", "A label such as F1 counts that element's sites, in the structure's order.", "The formation energy is relative to fcc Ag, Cu's fitted energy and F₂'s fitted energy.", "Its gap is called direct or indirect in the zone of the magnetic cell, which is twice as large as the crystal's primitive cell and folds its bands.", "In our tests on five chlorides and bromides, the gap in r²SCAN with a U was up to 1.5 eV too narrow. We have tested no fluoride, whose gap may be several eV too narrow.", "r²SCAN+U can choose the wrong magnetic order, or give one to a crystal that really has none.", "Where Cu is beyond divalent, the gap and the moments can be false: r²SCAN with a U gave both to LaCuO₃, whose films are paramagnetic metals (Wang et al., arXiv:2504.07369, 2025)."], "caution": "Some of these results are doubtful; see the notes after them.", "values": {"formation_energy_eV_per_atom": -1.554, "energy_above_hull_meV_per_atom": 53, "band_gap_eV": 1.15, "gap_is_direct": true, "least_direct_gap_eV": 1.15, "density_g_per_cm3": 5.43, "volume_Å3_per_atom": 13.96, "magnetic_order": "antiferromagnetic", "kind_of_order_is_decided_in_this_method": true, "net_moment_μB_per_formula_unit": 0.0, "dimensions_of_bonding": 3, "is_polar": false, "nearest_neighbours_Å": {"Cu–F": 1.85, "Ag–F": 2.45}, "neighbours": {"Ag": "6 F at 2.45 Å [AgF₆ octahedron, angles 86 to 94°]", "Cu": "5 F (2 at 1.85 and 3 at 2.06 Å) [CuF₅ trigonal bipyramid]", "F1": "3 Cu at 2.06 Å", "F2": "1 Cu at 1.85 Å and 3 Ag at 2.45 Å"}, "shortest_distances_of_other_pairs_Å": {"Ag–Ag": 3.57, "Cu–Cu": 3.57, "Ag–Cu": 3.78}, "lowest_mixture_of_other_formulas": [{"formula": "Ag2CuF4", "space_group": "P2_1/c", "share_of_atoms": 0.7, "formation_energy_eV_per_atom": -1.491, "structure_is_from": "our own calculations"}, {"formula": "CuF2", "space_group": "P2_1/c", "share_of_atoms": 0.3, "formation_energy_eV_per_atom": -1.878, "structure_is_from": "the Materials Project"}], "energy_above_that_mixture_meV_per_atom": 53}, "structure": {"cell": {"a": 3.566, "c": 12.681}, "sites": [["Ag", "2a", 0, 0, 0], ["Cu", "2c", "1/3", "2/3", 0.25], ["F", "2b", 0, 0, 0.25], ["F", "4f", "1/3", "2/3", 0.104]], "relaxed_in": "r²SCAN+U (U = 3 eV on Cu)", "before_relaxation": {"source": "a calculated one from the Alexandria database", "space_group": "P6_3/mmc", "cell": {"a": 3.638, "c": 12.716}, "sites": [["Ag", "2a", 0, 0, 0], ["Cu", "2c", "1/3", "2/3", 0.25], ["F", "2b", 0, 0, 0.25], ["F", "4f", "1/3", "2/3", 0.101]]}}, "notes_on_the_results": {"notes": ["Through its 6 F, Ag shares edges with 6 Ag, and corners with 6 Cu. Through its 5 F, Cu shares corners with 6 Ag and 6 Cu (Cu–F–Cu 120°).", "Another structure of this formula, one from the Materials Project in space group P-1, lies 53 meV per atom below the crystal. That structure has a formation energy of −1.607 eV per atom and 12.4 Å³ per atom, and is listed with 20 atoms in its primitive cell. On its own mesh of k-points, that structure's gap is 2.1 eV in r²SCAN+U (a full calculation may find another magnetic order, and a gap that differs by about 1 eV). The Materials Project or the COD lists a sample in that space group.", "Occupations of the d shells' natural orbitals, out of 1 for each spin, with U = 3 eV on Cu: Cu, majority 1.00 × 2, 0.99 × 3 and minority 1.00 × 4, 0.24.", "The electrons with a U may settle in several states, and this is the lowest that a search found in this cell."]}, "run_times": {"relaxation_and_ground_state": ["The learned potential PET-MAD, first guess at the structure, which DFT may not use (10 atoms): 14 s on 4 vCPUs (AMD EPYC).", "r²SCAN+U single point, 14 runs: from 7 s (10 atoms, 98 k-points, light settings) to 38 s (20 atoms, 48 k-points, spin-polarised, light settings) on 4 vCPUs (Intel Xeon), summing to 4.5 min.", "r²SCAN+U single point, 4 runs (spin-polarised): from 14 s (20 atoms, 48 k-points, light settings) to 61 s (40 atoms, 108 k-points) on 16 vCPUs (Intel Xeon), summing to 2.5 min.", "r²SCAN+U search for the lowest filling of the orbitals, 2 runs (spin-polarised, light settings): 20 s (20 atoms, 8 k-points) and 32 s (10 atoms, 32 k-points) on 4 vCPUs (Intel Xeon).", "r²SCAN+U relaxation (10 atoms, 192 k-points, spin-polarised, 6 steps): 17 s on 16 vCPUs (Intel Xeon).", "r²SCAN+U single point with band energies, 2 runs (20 atoms, 216 k-points, spin-polarised): 68 s (bands at 77 k-points) and 69 s (bands at 15 k-points) on 16 vCPUs (Intel Xeon).", "Together these used 1.7 vCPU-hours."]}}